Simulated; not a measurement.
{"formula": "MgPd4Sn2", "space_group": "R-3m", "property": "Bader charges", "method": {"name": "r²SCAN, with Bader's analysis of the density", "program": "our DFT code", "known_error": "In our tests on over 100 crystals, our DFT code's and VASP's mean charges of an element differed by 0.01 e in the median, and by about 0.3 e at most, in perchlorates, where our DFT code's match a calculation with all the electrons."}, "notes": ["Sites are numbered by element in the order of the structure's list, and are given only where an element's atoms differ by 0.05 e or more.", "A Bader charge is not an oxidation state: in a salt it's usually smaller, and in an alloy it also counts how the atoms share the space.", "Our own script averages the atoms' charges, and gives any maximum of the density on a bond between two like atoms of a non-metal or metalloid to those atoms.", "Electrons between the atoms, as in an electride, count as an atom's unless the density has a maximum there.", "The values leave out spin–orbit coupling."], "values": {"mean_charges_e": {"Mg": 1.61, "Pd": -0.68, "Sn": 0.55}, "charges_of_unlike_sites_e": {"Pd1": -0.52, "Pd2": -0.83}, "mean_basin_volumes_Å3": {"Mg": 5.3, "Pd": 20.9, "Sn": 18.3}}, "structure": {"cell": {"a": 4.46, "c": 21.886}, "sites": [["Mg", "3a", 0, 0, 0], ["Pd", "6c", 0, 0, 0.1246], ["Pd", "6c", 0, 0, 0.3755], ["Sn", "6c", 0, 0, 0.2469]], "relaxed_in": "r²SCAN", "starting_structure": "a calculated one from the Alexandria database"}, "ground_state": {"method": "r²SCAN", "program": "our DFT code", "energy_above_hull_meV_per_atom": 86, "magnetic_order": "none"}, "run_times": {"this_property": ["Our DFT code, r²SCAN single point with Bader charges (7 atoms, 864 k-points): 18 s on 4 vCPUs (AMD EPYC)."]}}